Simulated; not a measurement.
{"formula": "C10H11NTe", "space_group": "P-1", "property": "electric field gradients and quadrupole couplings", "method": {"name": "r²SCAN+rVV10", "program": "dft", "known_error": "In our tests on 74 crystals, 83 quadrupole couplings of various elements lay typically 10% from the measured ones, and within 25% four times in five, though small ones can be far off."}, "notes": ["The gradients are for atoms at rest. Vzz is the tensor's principal value of largest size. A coupling is the size of eQVzz/h, for the isotope's tabulated quadrupole moment Q (Stone, IAEA, INDC(NDS)-0833, 2021). A site's number counts its element's sites in the structure's order.", "Spin–orbit coupling is left out, which can move the gradients at and beside Te. In our tests it moved some heavy elements' by next to nothing, and Bi's in Bi₂Se₃ by over half.", "Our tests had no ²H, and no ¹⁴N in a molecule. Where water or a CH₃, NH₃ or NH₄ group turns, a measured coupling is an average, and can be far smaller.", "The remaining notes are on the crystal's structure and ground state.", "In a crystal of molecules, the gap in r²SCAN+rVV10 was typically 35 to 45% narrower than by G₀W₀ in our tests."], "values": {"sites": {"C1": {"Vzz_1e21_V_per_m2": 1.93, "asymmetry": 0.34}, "C2": {"Vzz_1e21_V_per_m2": 3.01, "asymmetry": 0.14}, "C3": {"Vzz_1e21_V_per_m2": -2.68, "asymmetry": 0.77}, "C4": {"Vzz_1e21_V_per_m2": 2.99, "asymmetry": 0.09}, "C5": {"Vzz_1e21_V_per_m2": 3.11, "asymmetry": 0.1}, "C6": {"Vzz_1e21_V_per_m2": 1.88, "asymmetry": 0.35}, "C7": {"Vzz_1e21_V_per_m2": -2.65, "asymmetry": 0.75}, "C8": {"Vzz_1e21_V_per_m2": -1.97, "asymmetry": 0.2}, "C9": {"Vzz_1e21_V_per_m2": -2.22, "asymmetry": 0.16}, "C10": {"Vzz_1e21_V_per_m2": 3.02, "asymmetry": 0.12}, "H1": {"Vzz_1e21_V_per_m2": 2.76, "asymmetry": 0.1, "isotope": "2H", "quadrupole_coupling_size_MHz": 0.191, "highest_NQR_line_MHz": 0.148}, "H2": {"Vzz_1e21_V_per_m2": 2.88, "asymmetry": 0.09, "isotope": "2H", "quadrupole_coupling_size_MHz": 0.199, "highest_NQR_line_MHz": 0.154}, "H3": {"Vzz_1e21_V_per_m2": 2.64, "asymmetry": 0.07, "isotope": "2H", "quadrupole_coupling_size_MHz": 0.182, "highest_NQR_line_MHz": 0.14}, "H4": {"Vzz_1e21_V_per_m2": 2.67, "asymmetry": 0.06, "isotope": "2H", "quadrupole_coupling_size_MHz": 0.184, "highest_NQR_line_MHz": 0.141}, "H5": {"Vzz_1e21_V_per_m2": 2.91, "asymmetry": 0.06, "isotope": "2H", "quadrupole_coupling_size_MHz": 0.201, "highest_NQR_line_MHz": 0.154}, "H6": {"Vzz_1e21_V_per_m2": 2.79, "asymmetry": 0.09, "isotope": "2H", "quadrupole_coupling_size_MHz": 0.193, "highest_NQR_line_MHz": 0.149}, "H7": {"Vzz_1e21_V_per_m2": 2.68, "asymmetry": 0.07, "isotope": "2H", "quadrupole_coupling_size_MHz": 0.185, "highest_NQR_line_MHz": 0.142}, "H8": {"Vzz_1e21_V_per_m2": 2.66, "asymmetry": 0.06, "isotope": "2H", "quadrupole_coupling_size_MHz": 0.184, "highest_NQR_line_MHz": 0.141}, "H9": {"Vzz_1e21_V_per_m2": 3.01, "asymmetry": 0.02, "isotope": "2H", "quadrupole_coupling_size_MHz": 0.208, "highest_NQR_line_MHz": 0.157}, "H10": {"Vzz_1e21_V_per_m2": 2.87, "asymmetry": 0.1, "isotope": "2H", "quadrupole_coupling_size_MHz": 0.198, "highest_NQR_line_MHz": 0.153}, "H11": {"Vzz_1e21_V_per_m2": 2.86, "asymmetry": 0.06, "isotope": "2H", "quadrupole_coupling_size_MHz": 0.198, "highest_NQR_line_MHz": 0.151}, "N": {"Vzz_1e21_V_per_m2": -10.6, "asymmetry": 0.03, "Vzz_axis": "at 85° to its shortest bond (to C)", "isotope": "14N", "quadrupole_coupling_size_MHz": 5.25, "highest_NQR_line_MHz": 3.97}, "Te": {"Vzz_1e21_V_per_m2": -98.2, "asymmetry": 0.58}}}, "structure": {"cell": {"a": 7.499, "b": 8.345, "c": 9.141, "alpha": 66.02, "beta": 66.24, "gamma": 83.54}, "sites": [["C", "2i", 0.0598, 0.1683, 0.1937], ["C", "2i", 0.0867, 0.6148, 0.19], ["C", "2i", 0.1196, 0.344, 0.1423], ["C", "2i", 0.1431, 0.648, 0.5955], ["C", "2i", 0.1535, 0.0782, 0.088], ["C", "2i", 0.2746, 0.4257, 0.9788], ["C", "2i", 0.2934, 0.2301, 0.4697], ["C", "2i", 0.3096, 0.158, 0.9286], ["C", "2i", 0.3498, 0.1482, 0.5856], ["C", "2i", 0.3674, 0.3332, 0.8753], ["H", "2i", -0.0002, 0.6599, 0.2924], ["H", "2i", 0.0607, 0.8989, 0.684], ["H", "2i", 0.061, 0.6964, 0.0724], ["H", "2i", 0.1132, 0.7676, 0.5007], ["H", "2i", 0.1017, 0.9443, 0.1308], ["H", "2i", 0.2, 0.5544, 0.5349], ["H", "2i", 0.2415, 0.6342, 0.1607], ["H", "2i", 0.2569, 0.6825, 0.626], ["H", "2i", 0.237, 0.3022, 0.3722], ["H", "2i", 0.3221, 0.5618, 0.9322], ["H", "2i", 0.4849, 0.4, 0.7499], ["N", "2i", 0.0323, 0.4309, 0.2497], ["Te", "2i", 0.4564, 0.0155, 0.7724]], "relaxed_in": "r²SCAN+rVV10", "starting_structure": "a measured one from the Crystallography Open Database"}, "ground_state": {"method": "r²SCAN+rVV10", "program": "dft", "energy_above_hull_meV_per_atom": 292, "magnetic_order": "none"}, "notes_on_the_results": {"notes": ["By Löwdin's projections, N's p orbital along the axis of Vzz holds 1.63 electrons, and the two across it 1.16 each on average. These counts move charge from anions to cations, so they compare only between sites with like neighbours, and to about 0.03 electron. In our tests such counts followed large changes of a gradient, but not always those of about 10%.", "The remaining notes are on the crystal's structure and ground state.", "Its volume ends 8% smaller than in the measured structure from which it began. The calculation leaves out thermal and zero-point expansion."]}, "run_times": {"this_property": ["r²SCAN+rVV10 single point with electric field gradients (46 atoms, 96 k-points): 20 s on 16 vCPUs (AMD EPYC).", "r²SCAN+rVV10 single point (46 atoms, 96 k-points): 27 s on 16 vCPUs (AMD EPYC).", "Together these used 13 vCPU-minutes."]}}